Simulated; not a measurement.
{"formula": "K2EuNb6Cl18", "space_group": "R-3", "property": "relaxed structure and formation energy", "method": {"name": "r²SCAN", "program": "dft", "known_error": "On oxides and halides in our tests, it missed measured formation enthalpies by 0.07 eV per atom and volumes by 1% on average. Its competing phases and elements may have used any of our builds. Put on one zero, their energies agreed within 0.13 meV per atom in nine of ten, but about one magnetic run in fifty ended in another state."}, "notes": ["A learned potential took the relaxation's first steps, and DFT finished it. No distortion of lower symmetry was looked for, except any that an order of spins or orbitals brings, so the crystal may be unstable against one.", "The hull is built from a list of measured and predicted phases of these elements, in the same method. Most of those were relaxed by a learned potential and then loosely by DFT, which in a few left the potential's cell as it was.", "In our tests the cohesive energies of 22 transition metals missed by 0.4 eV per atom on average, and a compound carries its elements' errors in proportion.", "A label such as Cl1 counts that element's sites, in the structure's order.", "The formation energy is relative to bcc K, distorted bcc Eu (antiferromagnetic in r²SCAN), bcc Nb and Cl₂ molecules.", "Our list of phases has no other structure of this formula, so none was compared.", "r²SCAN can make the volume of a compound of divalent Eu 5% too small.", "r²SCAN can choose the wrong magnetic order, or give one to a crystal that really has none."], "caution": "Some of these results are doubtful; see the notes after them.", "structure": {"cell": {"a": 9.377, "c": 26.037}, "sites": [["K", "6c", 0, 0, 0.2776], ["Eu", "3a", 0, 0, 0], ["Nb", "18f", 0.0315, 0.1935, 0.5457], ["Cl", "18f", 0.0403, 0.2702, 0.9376], ["Cl", "18f", 0.0371, 0.2272, 0.3912], ["Cl", "18f", 0.0686, 0.2478, 0.1668]], "relaxed_in": "r²SCAN", "before_relaxation": {"source": "a guess, made by putting other elements into another crystal's structure, and relaxing or resizing it with learned potentials", "space_group": "R-3", "cell": {"a": 9.412, "c": 26.147}, "sites": [["K", "6c", 0, 0, 0.2797], ["Eu", "3a", 0, 0, 0], ["Nb", "18f", 0.0357, 0.1942, 0.5454], ["Cl", "18f", 0.0372, 0.2638, 0.938], ["Cl", "18f", 0.0423, 0.2293, 0.3913], ["Cl", "18f", 0.0599, 0.2497, 0.1663]]}}, "values": {"formation_energy_eV_per_atom": -1.813, "energy_above_hull_meV_per_atom": 0, "cohesive_energy_eV_per_atom": 4.25, "band_gap_eV": 0.09, "gap_is_direct": true, "least_direct_gap_eV": 0.09, "density_g_per_cm3": 3.58, "volume_Å3_per_atom": 24.48, "magnetic_order": "ferromagnetic", "kind_of_order_is_decided_in_this_method": false, "net_moment_μB_per_formula_unit": 6.98, "dimensions_of_bonding": 3, "is_polar": false, "nearest_neighbours_Å": {"Nb–Cl": 2.46, "Eu–Cl": 2.87, "K–Cl": 3.34}, "neighbours": {"K": "12 Cl (3 at 3.34, 6 at 3.56 and 3 at 3.64 Å) [KCl₁₂ anticuboctahedron]", "Eu": "6 Cl at 2.87 Å [EuCl₆ octahedron]", "Nb": "5 Cl (2 at 2.46, 2 at 2.47 and 1 at 2.63 Å) and 4 Nb at 2.92 Å", "Cl1": "1 Nb at 2.63 Å, 1 Eu at 2.87 Å and 1 K at 3.34 Å", "Cl2": "2 Nb at 2.47 Å (72° apart) and 2 K at 3.56 and 3.64 Å", "Cl3": "2 Nb at 2.46 Å (73° apart) and 1 K at 3.56 Å"}, "lowest_mixture_of_other_formulas": [{"formula": "K2Nb3Cl9", "space_group": "C2/m", "share_of_atoms": 0.518, "formation_energy_eV_per_atom": -1.779, "structure_is_from": "the Materials Project"}, {"formula": "Nb3Cl7", "space_group": "Cmce", "share_of_atoms": 0.362, "formation_energy_eV_per_atom": -1.545, "structure_is_from": "the Materials Project"}, {"formula": "Eu6Cl13", "space_group": "C2/c", "share_of_atoms": 0.117, "formation_energy_eV_per_atom": -2.754, "structure_is_by_analogy": true}, {"formula": "Nb", "share_of_atoms": 0.003}], "energy_above_that_mixture_meV_per_atom": -9}, "notes_on_the_results": {"notes": ["Through its 6 Cl, Eu shares corners with 6 Nb. Through its 5 Cl, Nb shares corners with 1 Eu and 4 Nb (Nb–Cl–Nb 72 to 73°). That count leaves out K.", "The relaxed crystal is itself among the listed phases, one built by analogy with a form of K₂SrNb₆Cl₁₈.", "The magnetic order is undecided, since the lowest states are too close to rank with confidence. The spins lie 9.4 Å or more apart and hardly couple, so they would be paramagnetic at all but the lowest temperatures.", "The band gap is direct, at a point near k = (0.31, −0.17, 0.94). Both edges of the gap belong to the majority spin. The valence bands are as high at the zone-boundary point k = (0.5, 0, 0.5), to within 0.01 eV. r²SCAN puts europium's filled 4f states too high, so the real gap may be much wider than r²SCAN's. Here k is in the reciprocal axes of the conventional cell."]}, "run_times": {"relaxation_and_ground_state": ["The learned potential PET-OMat, first guess at the structure, which DFT may not use (27 atoms): 7 s on 4 vCPUs (Intel Xeon).", "r²SCAN single point (27 atoms, 16 k-points, spin-polarised): 9.9 min on 4 vCPUs (Intel Xeon).", "r²SCAN relaxation (27 atoms, 4×4×4 k-mesh, spin-polarised, 6 steps): 39 s on 16 vCPUs (Intel Xeon).", "r²SCAN single point, 19 runs (spin-polarised): from 12 s (27 atoms, 50 k-points, light settings) to 6.5 min (54 atoms, 100 k-points) on 16 vCPUs (Intel Xeon), summing to 23 min.", "r²SCAN single point with band energies, 2 runs (27 atoms, 200 k-points, spin-polarised): 1.9 min (bands at 63 k-points) and 2.4 min (bands at 82 k-points) on 16 vCPUs (Intel Xeon).", "Together these used 8.1 vCPU-hours."]}}